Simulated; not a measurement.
{"formula": "La2AgAu4Ga3", "space_group": "P-4m2", "property": "plasma frequency and Fermi velocity", "method": {"name": "r²SCAN", "program": "The DFT code and BoltzTraP2 26.3.1", "known_error": "In our tests on 28 metals, its plasma frequencies missed the measured ones by 13% in the median and were mostly too high, most of all in the magnets Fe and FeSn, at 1.7 and 2.6 times the measured."}, "notes": ["BoltzTraP2 interpolated the bands from 1560 irreducible k-points. The sums over the Fermi surface are at 300 K, without spin–orbit coupling. The plasma frequency is Drude's, unscreened. All electrons are taken to have one mean free path λ, which isn't calculated. Correlations that make electrons heavier are left out."], "structure": {"cell": {"a": 4.498, "c": 10.543}, "sites": [["La", "2g", 0, 0.5, 0.2505], ["Ag", "1a", 0, 0, 0], ["Au", "1c", 0.5, 0.5, 0.5], ["Au", "1d", 0, 0, 0.5], ["Au", "2g", 0, 0.5, 0.8616], ["Ga", "1b", 0.5, 0.5, 0], ["Ga", "2g", 0, 0.5, 0.6251]], "relaxed_in": "r²SCAN", "starting_structure": "a calculated one from the Alexandria database"}, "values": {"plasma_frequency_eV": 4.14, "rms_fermi_velocity_1e5_m_per_s": 5.27, "resistivity_times_mean_free_path_1e-16_ohm_m2": 16.9, "lowest_plasma_frequency_eV": 3.06, "highest_plasma_frequency_eV": 4.58, "resistivity_times_mean_free_path_along_best_axis_1e-16_ohm_m2": 13.8, "resistivity_times_mean_free_path_along_worst_axis_1e-16_ohm_m2": 30.9}, "ground_state": {"method": "r²SCAN", "program": "dft", "energy_above_hull_meV_per_atom": 44, "magnetic_order": "none"}, "notes_on_the_results": {"notes": ["The plasma frequency is 4.58 eV in the ab plane and 3.06 along c, with a root mean square of 4.14. On their own k-mesh, these sums have 0.50 states per eV and atom at the Fermi level.", "The resistivity times λ is 13.8 × 10⁻¹⁶ Ω m² in the ab plane and 30.9 along c, with a harmonic mean of 16.9."]}, "run_times": {"this_property": ["r²SCAN single point with band energies (10 atoms, 216 k-points, bands at 50 k-points): 35 s on 4 vCPUs (AMD EPYC).", "r²SCAN single point with band energies, 9 runs (10 atoms, 216 k-points): from 13 s (bands at 105 k-points) to 48 s (bands at 654 k-points) on 16 vCPUs (AMD EPYC), summing to 5.6 min.", "BoltzTraP2, band interpolation and Boltzmann transport, 5 runs (10 atoms): from 4 s (7 bands, 50 irreducible k-points) to 18 s (8 bands, 1,560 irreducible k-points) on 4 vCPUs (AMD EPYC), summing to 43 s.", "Together these used 95 vCPU-minutes."]}}